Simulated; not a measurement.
{"formula": "Cd4TeSe3", "space_group": "Pmm2", "property": "point defect", "of": {"defect": "Cr on Cd's site", "site": ["Cd", "2h", 0.5, 0.2616, 0.5377]}, "method": {"name": "HSE06 supercell at one k-point, with the atoms held where r²SCAN+rVV10 left them after a search in PBEsol, and corrected for its size", "program": "VASP 6.6.1, with our DFT code for the band gap and the permittivities, and pydefect 0.10.1 for the correction", "known_error": "Twelve levels of V to Ni in five semiconductors, none an oxide or halide, lay 0.2 eV too near the valence band on average and up to 0.75."}, "notes": ["Charges from +4 to −2 were calculated, in a supercell of 48 atoms whose images lie 10.7 Å apart. There, at one mean-value k-point, away from Γ, VASP relaxed 37 defect structures with PBEsol, and then, with r²SCAN+rVV10, the best at each charge that the defect held. A relaxation stops, often at its first step in the second functional, once it is predicted to gain under 4 meV more in the first or 8 meV in the second, and that gain is counted. One that runs out of steps may have up to 50 meV left. The size correction (after Kumagai and Oba) uses a static permittivity of 10.1 to 10.2 by axis. Of three sites it is on the one that is lowest at a charge of +4, by 0.09 and 0.09 eV in PBEsol. Its other charges were started only there, and on another site its levels may differ.", "Where Cr has a partly filled d or f shell, its levels are less sure, since its structures and spins come from semilocal functionals, and a hybrid too can misplace such a shell.", "Only the nearest neighbours are listed, so longer bonds may be left out.", "The remaining notes are on the crystal's structure and ground state.", "Without spin–orbit coupling, a narrow gap in r²SCAN+rVV10 of a compound of Sb, Te, Hg or Tl can be too wide as well as too narrow.", "With spin–orbit coupling a gap in r²SCAN+rVV10 is usually too narrow, so it needn't be nearer the real one than the gap without."], "structure": {"cell": {"a": 4.391, "b": 8.786, "c": 6.187}, "sites": [["Cd", "1a", 0, 0, 0], ["Cd", "1b", 0, 0.5, 0.038], ["Cd", "2h", 0.5, 0.2616, 0.5377], ["Te", "1c", 0.5, 0, 0.2792], ["Se", "1d", 0.5, 0.5, 0.278], ["Se", "2g", 0, 0.2585, 0.7789]], "relaxed_in": "r²SCAN+rVV10", "starting_structure": "a calculated one from the Materials Project"}, "values": {"host_band_gap_eV": 1.28, "stable_charges": [1, 0], "transition_levels": [{"charges": "+1/0", "above_valence_band_eV": 0.12, "below_conduction_band_eV": 1.16}]}, "ground_state": {"method": "r²SCAN+rVV10", "program": "our DFT code", "energy_above_hull_meV_per_atom": 8, "magnetic_order": "none"}, "notes_on_the_results": {"notes": ["VASP then ran HSE06 on six of the defect's structures and on the perfect cell, with the atoms held. Those are the states that were stable in r²SCAN or might become so, with any other spin that lay lowest in PBEsol but that neither of the two could hold, and the hybrid hasn't tested any other charge. The valence-band top is the perfect cell's highest level, moved by r²SCAN's step from its k-point to the true top, and the gap of 1.3 eV is HSE06's by our DFT code. These values leave out spin–orbit coupling, which narrows the ground state's gap by 0.12 eV.", "As the Fermi level rises through the gap, the defect's charge goes from +1 to 0. (+1/0) lies 0.12 eV above the valence-band top and 1.16 eV below the conduction-band bottom. No negative state was found to be stable in the gap (though the crossing (0/−1) lies only 0.46 eV inside the conduction band).", "Counting from the valence-band top, the study from r²SCAN+rVV10's energies, in the same gap, has (+1/0) at 0.42 eV.", "At a charge of +1, with three unpaired electrons and 88% of the atoms' spin on one Cr, it has 3 Se at 2.44 Å and 1 Te at 2.65 Å, where Cd had 3 Se at 2.65 Å and 1 Te at 2.80 Å. At a charge of 0, with four unpaired electrons and 95% of the atoms' spin on one Cr, it has 3 Se at 2.50 to 2.53 Å and 1 Te at 2.76 Å, where Cd had 3 Se at 2.65 Å and 1 Te at 2.80 Å.", "In HSE06 some of the charge is in a band at a charge of +4 and −2, so those are left out."]}, "run_times": {"this_property": ["Our DFT code, r²SCAN single point, 2 runs (8 atoms): 9 s (54 k-points) and 18 s (144 k-points) on 4 vCPUs (Intel Xeon 6975P-C).", "Our DFT code, r²SCAN single point with band energies, 3 runs (8 atoms): from 12 s (96 k-points, bands at 4 k-points) to 24 s (108 k-points, bands at 4 k-points) on 4 vCPUs, summing to 55 s.", "Our DFT code, HSE06 single point (8 atoms, 90 k-points): 1.7 min on 16 vCPUs (AMD EPYC).", "Our DFT code, r²SCAN DFPT Γ-point phonons, permittivity and Born charges with their ground state (8 atoms, 96 k-points, 350-point k-mesh for the density and further k-points of its own for the field's response): 2.7 min on 16 vCPUs (Intel Xeon).", "pydefect, finite-size charge corrections, 43 runs: 2 to 3 s each on 4 vCPUs (AMD EPYC), summing to 1.8 min.", "Its runs, timed or not, include those on the perfect crystal, and the semilocal search for the defect's structures."]}}